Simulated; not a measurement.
{"material": "amorphous Si₅₆La₃₆Al₈ oxynitride with 15% N", "nominal_atomic_percent": {"Al": 3.01, "La": 13.56, "N": 9.35, "O": 52.99, "Si": 21.09}, "how_its_cells_were_made": "The learned potential PET-MAD-S 1.6 cooled 6 melts of about 100 atoms (starting temperature 3600 to 4200 K) at 80 to 93 K/ps, with its pressure corrected to DFT's, to 45% of their starting temperature, and then to 300 K in a few ps. VASP, in r²SCAN+rVV10 without spin, then relaxed each glass's atoms and volume at 0 K. Springs kept the hot anions from pairing. So fast a quench leaves more disorder than a real glass has, and the composition may really crystallise or unmix.", "cell": "Number 2 of 6. One cell's values scatter about the glass's.", "atoms_in_the_cell": {"Al": 3, "La": 13, "N": 10, "O": 53, "Si": 22}, "structure": {"method": "A learned potential's quench, last relaxed in r²SCAN+rVV10 by our DFT code.", "cubic_cell_side_angstrom": 11.101, "positions_angstrom": {"Al": [[6.71, 3.25, 3.83], [2.11, 6.3, 10.96], [5.87, 0.92, 7.75]], "La": [[8.69, 8.51, 3.05], [3.71, 6.01, 7.44], [6.2, 10.76, 4.87], [2.73, 3.62, 3.71], [7.67, 6.23, 7.81], [2.41, 2.04, 7.68], [1.52, 7.71, 5.0], [8.49, 9.31, 9.64], [10.03, 3.27, 9.23], [2.31, 1.55, 0.76], [6.81, 1.51, 1.29], [1.58, 8.62, 8.66], [7.58, 5.3, 0.68]], "N": [[5.32, 4.19, 4.64], [2.35, 10.2, 1.5], [4.59, 8.16, 0.77], [9.26, 1.64, 1.87], [4.34, 7.92, 8.96], [5.09, 10.15, 7.17], [9.34, 0.68, 9.04], [3.71, 5.7, 10.41], [5.76, 4.32, 7.69], [10.39, 4.52, 5.48]], "O": [[0.66, 6.32, 9.93], [9.76, 4.15, 2.84], [2.28, 10.62, 7.43], [10.21, 2.06, 4.36], [3.31, 10.16, 10.23], [0.74, 3.8, 7.71], [3.64, 3.62, 1.35], [8.51, 10.4, 0.8], [6.09, 9.27, 3.0], [10.43, 7.0, 1.14], [10.51, 8.6, 5.0], [8.78, 6.36, 3.88], [6.71, 1.97, 8.94], [11.01, 9.78, 9.52], [4.75, 0.81, 0.35], [7.17, 7.47, 1.54], [2.05, 1.73, 5.28], [5.46, 6.58, 5.93], [0.27, 6.03, 3.57], [1.42, 10.46, 3.98], [5.3, 6.69, 3.14], [3.05, 8.4, 6.55], [2.13, 8.06, 10.94], [1.08, 8.18, 2.65], [1.07, 6.33, 6.87], [5.55, 3.71, 10.54], [6.46, 1.5, 3.54], [9.09, 7.08, 10.05], [9.44, 2.25, 6.9], [7.45, 0.37, 7.02], [8.1, 9.36, 5.14], [6.3, 6.52, 10.22], [7.79, 4.28, 9.46], [9.89, 10.75, 6.53], [2.93, 3.12, 10.03], [10.94, 0.52, 0.2], [7.98, 3.4, 5.02], [5.29, 1.91, 6.35], [10.63, 10.19, 2.26], [3.26, 5.97, 4.61], [5.9, 10.19, 9.67], [6.92, 8.39, 8.19], [9.36, 8.31, 7.41], [3.48, 3.85, 6.45], [0.79, 2.62, 2.36], [9.82, 5.31, 7.94], [3.65, 10.65, 5.09], [1.71, 5.81, 1.47], [6.91, 3.68, 2.13], [3.2, 1.32, 3.07], [4.35, 1.01, 8.79], [0.86, 1.38, 9.27], [9.92, 4.76, 11.04]], "Si": [[0.59, 6.71, 2.12], [9.46, 9.21, 6.08], [5.72, 7.95, 2.12], [6.38, 3.54, 9.07], [3.51, 9.98, 6.61], [4.93, 5.92, 4.54], [9.78, 0.18, 1.3], [2.54, 0.55, 4.32], [4.61, 0.06, 10.06], [9.93, 5.28, 4.0], [4.81, 7.07, 10.39], [5.1, 3.54, 6.28], [5.48, 9.06, 8.42], [0.01, 5.07, 6.98], [10.32, 6.28, 10.69], [3.95, 4.03, 10.89], [9.48, 3.02, 5.44], [1.12, 9.84, 2.5], [3.16, 9.16, 0.48], [10.32, 2.58, 2.78], [9.0, 0.71, 7.38], [10.85, 0.29, 9.67]]}}, "density": {"method": "The volume that VASP's r²SCAN+rVV10 gave after the learned potential's quench.", "known_error": "It was 4% from the measured density (root mean square) in 45 oxide glasses and dense films.", "g_per_cm3": 4.24}, "thermal_conductivity": {"method": "Calculated by the harmonic theory of Allen and Feldman, in r²SCAN+rVV10 without spin, by our plane-wave PAW DFT code. That relaxed the cell's atoms again at its volume, to 0.003 eV/Å, and found its force constants by perturbation theory, at 500 eV and Γ. They were interpolated to 4×4×4 wavevectors, with the long-ranged forces of the Born charges. A mode's diffusivity sums its couplings to the others by the heat flux, and we gave that sum's delta function a Gaussian's standard deviation of 1.3 meV, which is four spacings of the lower half of the modes. The modes have Bose–Einstein statistics, and the structure is frozen at every temperature. Anharmonicity, the long free paths of sound waves, any electrons' heat and a film's interfaces are left out.", "known_error": "It usually reads low, and it failed its check on films. For about 55 bulk oxide glasses at room temperature, it gave a median 0.8 of the measured value, and 0.65 to 1.1 for eight in ten. About a quarter of those were measured as diffusivities, which we multiplied by our own heat capacities. For 19 oxide and nitride films the median was 0.8 too, but that range was 0.5 to 1.6, and it predicted the changes between one laboratory's films no better than assuming none. In–Zn and In–Ga–Zn oxides read 0.45 to 0.75, and no oxide of Hf or Zr could be checked. Other temperatures are nearly unchecked, and the cold values can be much lower still, as Si₃N₄'s was at 100 K.", "at_300_k_w_per_m_k": 0.678, "along_x_y_and_z_at_300_k_w_per_m_k": [0.584, 0.719, 0.731], "by_temperature_w_per_m_k": {"100 K": 0.345, "150 K": 0.47, "200 K": 0.561, "250 K": 0.628, "300 K": 0.678, "400 K": 0.747, "500 K": 0.789, "600 K": 0.817}}, "dielectric_response": {"method": "Perturbation theory in r²SCAN+rVV10 by our DFT code, on a shifted 2×2×2 mesh, with the ions' part from the harmonic modes at Γ. One soft mode can dominate that part in a cell.", "known_error": "These weren't themselves checked against measurements. In 356 oxide cells both constants were a median 2% above those of a method in VASP, whose static constant erred by about 25% against measured oxides. That one was 1.6 to 1.8 times too high for five of nine films with much La or Zr, and only 0.4 to 0.6 of the four highest measured constants, those of Nb₂O₅, SrTa₂O₆, LaLuO₃ and a bismuth borate.", "electronic_dielectric_constant": 3.32, "static_dielectric_constant": 12.2, "mean_born_charges_e": {"Al": 2.77, "La": 4.04, "N": -2.31, "O": -2.04, "Si": 3.19}}, "run_times": ["r²SCAN+rVV10 relaxation, perturbation theory with a field and Allen–Feldman sums in our DFT code (101 atoms): 532 s on 16 vCPUs (AMD EPYC)."]}